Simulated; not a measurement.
{"formula": "Sr2Ti2O5", "space_group": "Cmmm", "property": "a calculation that gave no result", "of": {"calculation": "magnetocrystalline anisotropy", "settings": {"functional": "r2SCAN", "self-consistent": false}}, "method": {"name": "magnetocrystalline anisotropy, for the crystal as relaxed in r²SCAN+U (U = 1.4 eV on Ti)", "program": "dft"}, "notes": ["The remaining notes are on the crystal's structure and ground state.", "r²SCAN+U can choose the wrong magnetic order, or give one to a crystal that really has none.", "A U can give moments to a compound with one d electron that really has none, as it does the metal SrVO₃, and VO₂, whose ions really pair."], "caution": "The crystal's structure or ground state is in some doubt; see the notes after the results.", "structure": {"cell": {"a": 7.685, "b": 8.054, "c": 3.85}, "sites": [["Sr", "4i", 0, 0.2579, 0], ["Ti", "4h", 0.2467, 0, 0.5], ["O", "2c", 0.5, 0, 0.5], ["O", "4f", 0.25, 0.25, 0.5], ["O", "4g", 0.2077, 0, 0]], "relaxed_in": "r²SCAN+U (U = 1.4 eV on Ti)", "starting_structure": "a calculated one from the Materials Project"}, "ground_state": {"method": "r²SCAN+U", "program": "dft", "energy_above_hull_meV_per_atom": 79, "magnetic_order": "antiferromagnetic"}, "notes_on_the_results": {"notes": ["The anisotropy is not settled, since r²SCAN loses the gap that the crystal has in its ground state; and since the spins' response to spin–orbit coupling could not be solved in second variation. The finest k-mesh has 245 points, with a smearing of 0.1 eV.", "The remaining notes are on the crystal's structure and ground state.", "Another structure of this formula, one from the Materials Project in space group Cm, lies 16 meV per atom below the crystal.", "The lowest calculated mixture of competing phases rests on the fitted energy of Ti, with which that metal's compounds are usually off by 0.1 eV for each of its atoms, and seldom by over 0.3. Alloys and other metal-rich compounds of Ti are left out in r²SCAN+U, and one of them might lower the mixture.", "The crystal comes out as a metal with its U, which suits insulators: a U favours moments, and an order of charges or orbitals that would open a gap can be missed."]}, "run_times": {"this_calculation": ["r²SCAN single point with force-theorem magnetic anisotropy, stopped by an error (18 atoms, 245 k-points, spin-polarised): 78 s on 16 vCPUs (Intel Xeon).", "r²SCAN single point (18 atoms, 245 k-points, spin-polarised): 20 s on 16 vCPUs (AMD EPYC).", "pymatgen, Ewald sums of magnetic dipoles: 1 s on 4 vCPUs (Intel Xeon).", "Together these used 26 vCPU-minutes."]}}